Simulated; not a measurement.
{"formula": "CuAsBr", "space_group": "R-3m", "property": "one free layer's structure and bands, and the energy to peel it off the crystal", "method": {"name": "r²SCAN+rVV10, with HSE06 for the gap that is marked so", "program": "dft", "known_error": "In our tests its exfoliation energies lay within the wide scatter of measurements for three crystals and 35% under the one measurement for a fourth, the gaps of 11 monolayers were on average a fifth narrower than tunnelling spectra give on a substrate (which itself narrows them), and the ionisation energies of three dichalcogenides were within 0.15 eV of the usual values on a substrate, so that with the narrow gaps their affinities came out 0.4 to 0.6 eV too large, while wide-gap BN's ionisation energy was 1.5 eV too small. Those tests were all without HSE06."}, "notes": ["The layer's values leave out spin–orbit coupling.", "The shortest contact between the crystal's layers is Br–Br.", "The layer was relaxed with about 14 Å of vacuum between its images, keeping its symmetry, and wasn't tested for distortions or unstable vibrations. Its cell is converged to about 0.3% by its stress, with any steps made between relaxations in fixed cells.", "The space group and the ground state are the bulk crystal's, as are the sizes of the errors in the later notes, though their warnings about the method hold for the layer too.", "The remaining notes are on the crystal's structure and ground state.", "r²SCAN+rVV10 puts Cu's and Ag's filled d levels too high, so such a compound's gap is typically 1 to 2 eV too narrow, and can close."], "caution": "Some of these results are doubtful; see the notes after them.", "values": {"exfoliation_energy_meV_per_Å2": 16.2, "exfoliation_energy_meV_per_atom": 34, "layer_band_gap_eV": 0.12, "layer_gap_is_direct": true, "layer_valence_top_at": "Γ", "layer_conduction_bottom_at": "Γ", "layer_band_gap_hse06_eV": 0.64, "layer_ionisation_energy_eV": 5.85, "layer_electron_affinity_eV": 5.73, "layer_magnetic_order": "none", "layer_thickness_between_outermost_nuclei_Å": 7.98, "layer_strain_when_freed_percent": -0.4, "layer_spacing_in_the_crystal_Å": 11.06, "shortest_contact_between_layers_Å": 3.82}, "structure": {"free_layer": {"layer_group_in_its_standard_setting": "p-3m1", "cell": {"a": 3.768, "b": 3.768, "gamma": 120.0}, "columns": ["element", "x", "y", "height_Å"], "atoms": [["Cu", 0.3333, 0.6667, -2.923], ["Cu", 0.6667, 0.3333, 2.923], ["As", 0.3333, 0.6667, -0.654], ["As", 0.6667, 0.3333, 0.654], ["Br", 0.0, 0.0, -3.99], ["Br", 0.0, 0.0, 3.99]], "relaxed_in": "r²SCAN+rVV10"}, "bulk_crystal": {"cell": {"a": 3.783, "c": 33.184}, "sites": [["Cu", "6c", 0, 0, 0.0786], ["As", "6c", 0, 0, 0.1471], ["Br", "6c", 0, 0, 0.3806]], "relaxed_in": "r²SCAN+rVV10", "starting_structure": "a guess, made by putting other elements into another crystal's structure, and relaxing or resizing it with learned potentials"}}, "ground_state": {"method": "r²SCAN+rVV10", "program": "dft", "energy_above_hull_meV_per_atom": 0, "magnetic_order": "none"}, "notes_on_the_results": {"notes": ["Where the edges lie is less sure than the gap, since other valleys may come close.", "In HSE06, by the DFT code, at the same positions and without spin–orbit coupling, the layer's gap is 0.64 eV, direct or nearly so. The crystal's gap in HSE06 is 0.06 eV.", "The remaining notes are on the crystal's structure and ground state.", "The crystal's relaxation began in space group C2/m with 6 atoms in the primitive cell, and ended within 0.03 Å of the higher symmetry of space group R-3m."]}, "run_times": {"this_property": ["r²SCAN+rVV10 single point, 6 runs (6 atoms): from 9 s (225 k-points, spin-polarised, cell with vacuum) to 23 s (1,350 k-points) on 16 vCPUs, summing to 99 s.", "r²SCAN+rVV10 single point, 2 runs (6 atoms, cell with vacuum): 9 s (64 k-points) and 29 s (225 k-points) on 4 vCPUs (AMD EPYC).", "r²SCAN+rVV10 relaxation in a fixed cell, 3 runs (6 atoms, 225 k-points, cell with vacuum, 5 steps): 6 to 8 s each on 16 vCPUs (AMD EPYC), summing to 22 s.", "r²SCAN+rVV10 single point with band energies, 2 runs (6 atoms, 64 k-points, cell with vacuum): 7 s (bands at 6 k-points) and 18 s (bands at 60 k-points) on 4 vCPUs (AMD EPYC).", "HSE06 single point with band energies, 5 runs (6 atoms, 98 k-points): from 19 s (bands at 5 k-points) to 40 s (bands at 4 k-points, cell with vacuum) on 16 vCPUs, summing to 2.3 min.", "HSE06 single point, 2 runs (6 atoms, 98 k-points): 13 s and 20 s (cell with vacuum) on 16 vCPUs (AMD EPYC).", "Together these used 82 vCPU-minutes."]}}